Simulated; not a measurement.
{"formula": "Ba6IrTe2I3", "space_group": "C2/m", "property": "Bader charges", "method": {"name": "r²SCAN+rVV10, with Bader's analysis of the density", "program": "our DFT code", "known_error": "In our tests on over 100 crystals, our DFT code's and VASP's mean charges of an element differed by 0.01 e in the median, and by about 0.3 e at most, in perchlorates, where our DFT code's match a calculation with all the electrons."}, "notes": ["A Bader charge is not an oxidation state: in a salt it's usually smaller, and in an alloy it also counts how the atoms share the space.", "Our own script averages the atoms' charges, and gives any maximum of the density on a bond between two like atoms of a non-metal or metalloid to those atoms.", "Electrons between the atoms, as in an electride, count as an atom's unless the density has a maximum there.", "The values leave out spin–orbit coupling.", "The remaining notes are on the crystal's structure and ground state.", "r²SCAN+rVV10 can give a metal moments that are too large, or that the real one lacks, and can choose the wrong order."], "caution": "The crystal's structure or ground state is in some doubt; see the notes after the results.", "values": {"mean_charges_e": {"Ba": 1.27, "Ir": -2.26, "Te": -1.42, "I": -0.85}, "mean_basin_volumes_Å3": {"Ba": 30.7, "Ir": 47.4, "Te": 54.8, "I": 54.9}}, "structure": {"cell": {"a": 8.545, "b": 14.608, "c": 8.591, "beta": 109.34}, "sites": [["Ba", "4i", 0.2308, 0, 0.7759], ["Ba", "8j", 0.2174, 0.1469, 0.2097], ["Ir", "2a", 0, 0, 0], ["Te", "4g", 0, 0.3335, 0], ["I", "2d", 0, 0.5, 0.5], ["I", "4h", 0, 0.1815, 0.5]], "relaxed_in": "r²SCAN+rVV10", "starting_structure": "a calculated one from the Alexandria database"}, "ground_state": {"method": "r²SCAN+rVV10", "program": "our DFT code", "energy_above_hull_meV_per_atom": 4, "magnetic_order": "ferromagnetic", "kind_of_order_is_decided_in_this_method": false}, "notes_on_the_results": {"notes": ["The remaining notes are on the crystal's structure and ground state.", "The magnetic order is undecided, since a rougher run with opposed spins, which are slight within the atomic spheres, ended near or below parallel spins and wasn't followed up.", "Spin–orbit coupling takes the ground state's density of states at the Fermi level from 0.51 to 0.37 per eV per atom."]}, "run_times": {"this_property": ["Our DFT code, r²SCAN+rVV10 single point with Bader charges (12 atoms, 192 k-points, spin-polarised): 4.2 min on 16 vCPUs (Intel Xeon)."]}}